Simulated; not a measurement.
{"material": "amorphous SiO₂/largely crystalline HfO₂ with an oxide layer of 75% Na and 25% Li", "family": "dipole layers between amorphous silica and largely crystalline hafnia", "design": {"dopant": "Li", "codopant": "Na", "share": 75}, "added_cations_1e14_per_cm2": {"Li": 1.81, "Na": 5.44}, "method": "Learned potentials made this structure. NEP89 quenched the two films, and PET-MAD relaxed them, and then, with every mass set to 25 u, melted the middle of the stack at 5000 K, held it at 3200 K for 4.5 ps, cooled it to 1400 K in 9 ps and then to 100 K, and relaxed it. r²SCAN at 500 eV (PAW, Γ point, dipole correction) then relaxed it for up to 12 steps, towards 0.12 eV/Å. Atoms tagged 0 stayed where the potentials put them, and those tagged 2 moved as one body. The undoped stacks' and crystalline oxides' values were calculated beforehand in the DFT code, with the same PAW files. A threshold shift is the vacuum step of a blank, which is the same stack with a layer of HfO₂, less this stack's.", "check_against_measurements": "This method missed its check: for six elements, differences between mean shifts were 0.32 V off, where 0.25 was allowed and predicting no change gives 0.44. That supports a large change's direction, and not its size. The other quantities are unchecked. No measured shift was compared for Li. No measured shift was compared for Na.", "limits": "There is no silicon channel, gate metal or fixed charge, and the layer was put at the interface by hand. The potentials have no explicit long-range electrostatics. PET-MAD's energies favour large dipoles more than r²SCAN's do, so it probably exaggerates differences between layers. The slab's free faces can set its gap. The melt's height is fixed by an assumed volume for each oxide, which the added thickness mostly repeats.", "note": "This is one small glass. Its step scatters from glass to glass by 0.6 to 1.2 V, depending on the layer, so only the mean of many is a prediction. A state's shares are as the DFT code divides it among the atoms, and another division would give other shares.", "zero_of_the_shifts": "The blank only adds HfO₂ to HfO₂, which should shift nothing, yet its vacuum step lies 0.26 ± 0.05 V from that of the stack with no layer, for an unknown cause. So the zero of these shifts is unsure by about that much, and those from the blank were mostly more negative than the measured ones.", "threshold_shift_of_all_cells_V": {"mean": -1.454, "standard_error": 0.088, "cells": 125, "mean_from_the_stack_with_no_layer": -1.189}, "r2SCAN": {"vacuum_step_hafnia_less_silica_eV": 0.395, "slab_gap_eV": 3.754, "highest_filled_state_shares": {"O": 0.95, "Si": 0.0, "Hf": 0.04, "Na": 0.0, "Li": 0.0}, "lowest_empty_state_shares": {"O": 0.69, "Si": 0.22, "Hf": 0.0, "Na": 0.06, "Li": 0.03}, "threshold_shift_V": -1.566, "largest_force_left_eV_per_angstrom": 0.118, "dopants": {"Li": {"effective_coordination_number": 3.87, "oxygen_bond_angstrom": 1.94, "share_of_its_oxygens_on_Si": 0.44, "share_of_its_oxygens_on_Hf": 0.56}, "Na": {"effective_coordination_number": 4.07, "oxygen_bond_angstrom": 2.381, "share_of_its_oxygens_on_Si": 0.52, "share_of_its_oxygens_on_Hf": 0.61}}, "Si_O_Si_bridges": 45, "oxygens_on_one_Si": 6, "O_O_bonds": 0}, "structure_from_the_learned_potentials": {"cell_angstrom": [10.5, 10.5, 28.0], "elements": "O O O O O Si Si O O O O O O O Si O O Si O O O Si Si Si Si O O Si O O O Si O Si O O O O O O O Si O O O Si O Si O O Si Si O O Si O Si O O Si Si O O O Si O Si O O Si O Si Hf Hf Hf Hf Hf O O O O Hf O O Hf O Hf Hf Hf O O O O Hf O Hf O O O O O O O O O O O O O O O Hf Hf O Hf O Hf O O O Hf O Hf O O O O Hf O Hf O Hf Hf Hf O O O O O O O O O Hf Na Na Na Na O O Li Li Na Na O O", "tags": "111011110011111000011110100010110000011011011000010000010010110001100001212121212122212122111222111222212211211212212212111122111111212212212211111111111111", "positions_angstrom": [[2.659, 8.57, 12.79], [2.223, 7.506, 10.385], [2.094, 4.544, 10.079], [6.349, 4.383, 5.777], [6.876, 9.026, 9.25], [2.962, 7.321, 11.82], [1.725, 4.552, 11.672], [4.58, 7.286, 11.492], [3.03, 7.819, 6.13], [0.044, 4.913, 8.508], [10.389, 0.18, 10.136], [7.89, 3.498, 12.167], [8.03, 10.296, 11.272], [6.045, 5.192, 11.645], [3.234, 9.831, 13.672], [4.617, 9.996, 6.298], [5.6, 1.878, 5.784], [1.66, 4.864, 8.564], [2.139, 3.711, 7.532], [2.335, 5.898, 12.347], [7.204, 7.733, 11.512], [6.329, 3.598, 11.639], [2.442, 8.829, 9.486], [7.954, 4.515, 6.042], [6.006, 6.67, 11.017], [3.749, 8.804, 8.479], [10.024, 2.492, 7.463], [2.183, 3.877, 5.911], [6.307, 2.966, 10.139], [4.959, 3.397, 7.857], [10.047, 9.856, 12.869], [9.366, 3.264, 11.501], [3.728, 3.622, 5.481], [8.817, 10.15, 6.178], [9.662, 0.844, 5.446], [1.021, 2.878, 5.316], [1.15, 9.013, 8.476], [5.198, 2.825, 12.572], [6.288, 6.551, 9.406], [2.187, 6.271, 7.969], [0.099, 4.304, 11.842], [3.645, 2.46, 13.124], [5.723, 0.973, 8.256], [9.321, 8.442, 9.862], [2.82, 10.068, 10.358], [6.803, 7.678, 8.329], [1.872, 5.429, 5.502], [10.202, 9.527, 8.96], [5.679, 7.827, 7.16], [3.482, 2.75, 14.674], [5.149, 3.364, 6.229], [10.038, 2.383, 5.835], [9.385, 9.998, 7.679], [8.171, 4.303, 7.657], [5.798, 0.552, 6.674], [3.948, 1.895, 9.865], [9.48, 3.697, 8.405], [8.848, 3.365, 5.296], [9.849, 1.809, 12.019], [4.233, 8.568, 6.964], [7.887, 8.863, 10.522], [9.177, 3.186, 9.893], [7.244, 10.468, 6.294], [8.555, 5.945, 5.525], [9.135, 7.288, 6.244], [2.494, 3.24, 12.256], [5.211, 2.372, 9.076], [8.223, 7.359, 7.603], [0.26, 7.228, 6.422], [1.817, 6.752, 6.458], [8.934, 8.699, 5.443], [9.629, 0.224, 11.64], [0.989, 1.364, 22.268], [5.114, 4.683, 18.541], [3.584, 3.114, 21.183], [0.096, 8.27, 18.468], [8.832, 6.614, 21.16], [6.024, 2.915, 18.031], [2.467, 4.862, 20.888], [6.616, 5.464, 17.629], [7.712, 4.865, 20.876], [2.333, 3.1, 16.42], [4.954, 3.118, 22.657], [7.397, 10.108, 22.693], [6.249, 1.362, 22.28], [9.076, 10.048, 19.057], [3.585, 6.616, 21.181], [5.555, 8.269, 15.445], [8.83, 10.114, 21.159], [2.141, 3.111, 22.704], [6.943, 9.922, 15.545], [1.644, 8.235, 17.021], [4.052, 6.918, 15.545], [6.249, 4.864, 22.277], [10.199, 3.113, 22.635], [0.993, 4.861, 22.27], [3.388, 0.833, 12.851], [6.573, 8.104, 17.473], [1.165, 6.201, 18.413], [4.994, 1.37, 20.698], [4.994, 8.364, 20.696], [7.398, 6.614, 22.691], [2.14, 6.614, 22.697], [3.656, 10.115, 19.065], [7.713, 8.363, 20.872], [10.241, 1.367, 20.678], [4.281, 9.207, 16.811], [8.926, 1.145, 16.949], [10.242, 8.368, 20.68], [4.792, 9.473, 13.944], [2.327, 10.107, 14.95], [6.25, 8.361, 22.275], [7.994, 6.638, 16.871], [7.397, 3.115, 22.693], [0.993, 8.365, 22.268], [4.107, 6.705, 18.893], [3.582, 10.117, 21.18], [4.953, 10.117, 22.652], [6.241, 10.419, 18.515], [2.138, 10.114, 22.701], [2.441, 10.203, 17.032], [9.083, 6.663, 18.965], [4.884, 1.45, 18.62], [3.535, 4.624, 17.292], [10.2, 6.615, 22.634], [4.953, 6.615, 22.656], [9.11, 3.086, 19.032], [4.988, 8.577, 18.599], [9.236, 8.409, 16.947], [2.521, 6.334, 16.65], [1.598, 4.848, 15.731], [10.13, 4.833, 18.481], [8.83, 3.115, 21.16], [10.326, 1.428, 18.356], [2.466, 1.366, 20.885], [10.241, 4.862, 20.682], [3.735, 3.118, 19.209], [2.468, 8.368, 20.887], [4.992, 4.868, 20.697], [0.99, 10.179, 18.499], [10.197, 10.12, 22.634], [7.713, 1.363, 20.882], [3.687, 1.444, 17.012], [7.845, 9.982, 17.34], [7.867, 3.246, 16.926], [8.341, 8.669, 13.885], [1.904, 1.49, 10.715], [5.242, 0.984, 15.311], [1.05, 3.328, 18.162], [9.229, 5.072, 16.745], [2.312, 4.504, 18.971], [3.819, 0.3, 8.955], [4.925, 0.095, 11.316], [0.092, 0.386, 14.803], [7.179, 7.096, 15.097], [1.137, 1.387, 16.58]]}, "structure_after_r2SCAN": {"cell_angstrom": [10.5, 10.5, 28.0], "elements": "O O O O O Si Si O O O O O O O Si O O Si O O O Si Si Si Si O O Si O O O Si O Si O O O O O O O Si O O O Si O Si O O Si Si O O Si O Si O O Si Si O O O Si O Si O O Si O Si Hf Hf Hf Hf Hf O O O O Hf O O Hf O Hf Hf Hf O O O O Hf O Hf O O O O O O O O O O O O O O O Hf Hf O Hf O Hf O O O Hf O Hf O O O O Hf O Hf O Hf Hf Hf O O O O O O O O O Hf Na Na Na Na O O Li Li Na Na O O", "tags": "111011110011111000011110100010110000011011011000010000010010110001100001212121212122212122111222111222212211211212212212111122111111212212212211111111111111", "positions_angstrom": [[2.92, 8.552, 12.801], [2.25, 7.533, 10.41], [2.149, 4.541, 10.057], [6.349, 4.383, 5.777], [6.927, 8.995, 9.299], [3.074, 7.311, 11.798], [1.867, 4.522, 11.668], [4.656, 7.252, 11.367], [3.03, 7.819, 6.13], [0.044, 4.913, 8.508], [10.392, 0.201, 10.092], [8.017, 3.55, 12.109], [8.171, 10.168, 11.378], [6.076, 5.127, 11.561], [3.595, 9.819, 13.613], [4.617, 9.996, 6.298], [5.6, 1.878, 5.784], [1.66, 4.864, 8.564], [2.139, 3.711, 7.532], [2.452, 5.886, 12.321], [7.297, 7.6, 11.465], [6.476, 3.566, 11.554], [2.443, 8.844, 9.491], [7.954, 4.515, 6.042], [6.07, 6.604, 10.954], [3.749, 8.804, 8.479], [10.024, 2.492, 7.463], [2.183, 3.877, 5.911], [6.451, 2.942, 10.045], [4.959, 3.397, 7.857], [10.429, 9.885, 12.796], [9.493, 3.246, 11.494], [3.728, 3.622, 5.481], [8.817, 10.15, 6.178], [9.662, 0.844, 5.446], [1.021, 2.878, 5.316], [1.15, 9.013, 8.476], [5.414, 2.724, 12.462], [6.314, 6.499, 9.339], [2.187, 6.271, 7.969], [0.245, 4.246, 11.856], [3.871, 2.409, 13.02], [5.723, 0.973, 8.256], [9.384, 8.397, 9.848], [2.829, 10.096, 10.335], [6.803, 7.678, 8.329], [1.872, 5.429, 5.502], [10.202, 9.527, 8.96], [5.679, 7.827, 7.16], [3.818, 2.741, 14.553], [5.149, 3.364, 6.229], [10.038, 2.383, 5.835], [9.385, 9.998, 7.679], [8.171, 4.303, 7.657], [5.798, 0.552, 6.674], [4.021, 1.929, 9.911], [9.48, 3.697, 8.405], [8.848, 3.365, 5.296], [9.903, 1.782, 12.023], [4.233, 8.568, 6.964], [7.97, 8.781, 10.561], [9.276, 3.16, 9.891], [7.244, 10.468, 6.294], [8.555, 5.945, 5.525], [9.135, 7.288, 6.244], [2.681, 3.225, 12.215], [5.26, 2.381, 9.079], [8.223, 7.359, 7.603], [0.26, 7.228, 6.422], [1.817, 6.752, 6.458], [8.934, 8.699, 5.443], [9.762, 0.19, 11.646], [1.643, 1.452, 22.119], [5.748, 4.762, 18.412], [4.238, 3.202, 21.034], [0.714, 8.345, 18.324], [9.486, 6.702, 21.011], [6.641, 3.002, 17.857], [3.121, 4.951, 20.738], [7.266, 5.545, 17.551], [8.366, 4.953, 20.726], [2.932, 3.197, 16.382], [5.609, 3.206, 22.507], [8.051, 10.197, 22.544], [6.903, 1.451, 22.13], [9.683, 10.138, 18.884], [4.239, 6.704, 21.031], [6.141, 8.351, 15.265], [9.484, 10.202, 21.01], [2.795, 3.2, 22.555], [7.508, 10.004, 15.37], [2.282, 8.312, 16.946], [4.652, 7.001, 15.366], [6.903, 4.952, 22.127], [10.853, 3.202, 22.486], [1.647, 4.95, 22.121], [3.59, 0.8, 12.741], [7.197, 8.188, 17.322], [1.794, 6.28, 18.302], [5.648, 1.458, 20.548], [5.648, 8.452, 20.547], [8.052, 6.702, 22.542], [2.794, 6.703, 22.548], [4.289, 10.207, 18.909], [8.367, 8.452, 20.723], [10.895, 1.456, 20.529], [4.894, 9.273, 16.652], [9.547, 1.207, 16.77], [10.896, 8.456, 20.531], [5.183, 9.52, 13.756], [2.759, 10.127, 14.916], [6.905, 8.45, 22.126], [8.607, 6.703, 16.748], [8.051, 3.203, 22.544], [1.647, 8.453, 22.118], [4.724, 6.791, 18.712], [4.236, 10.205, 21.03], [5.607, 10.205, 22.502], [6.861, 10.505, 18.346], [2.792, 10.203, 22.551], [3.046, 10.289, 16.966], [9.711, 6.764, 18.807], [5.516, 1.543, 18.467], [4.198, 4.704, 17.139], [10.854, 6.703, 22.485], [5.607, 6.704, 22.507], [9.732, 3.168, 18.876], [5.618, 8.668, 18.439], [9.859, 8.495, 16.751], [3.18, 6.421, 16.56], [2.214, 4.95, 15.668], [10.758, 4.924, 18.342], [9.484, 3.203, 21.011], [10.921, 1.494, 18.235], [3.12, 1.455, 20.736], [10.896, 4.951, 20.533], [4.361, 3.196, 19.05], [3.122, 8.456, 20.737], [5.646, 4.957, 20.548], [1.606, 10.247, 18.418], [10.851, 10.208, 22.484], [8.367, 1.452, 20.732], [4.316, 1.518, 16.857], [8.453, 10.061, 17.172], [8.509, 3.32, 16.839], [9.219, 8.619, 14.145], [1.979, 1.454, 10.86], [5.799, 1.06, 15.107], [1.676, 3.427, 18.083], [9.858, 5.155, 16.599], [2.925, 4.62, 18.874], [3.795, 0.36, 8.989], [5.142, 0.004, 11.263], [0.584, 0.576, 14.762], [7.755, 7.137, 14.978], [1.741, 1.472, 16.538]]}, "run_times": ["melt and quench of 2 cells with the learned potential PET-MAD, 64 runs (156 atoms): 2,071 to 7,393 s each on 4 vCPUs (AMD EPYC, Intel Xeon).", "r²SCAN relaxation, 126 runs (156 atoms): 105 to 1,042 s each on 16 vCPUs (AMD EPYC, Intel Xeon).", "HSE06 single point, 4 runs (156 atoms): 309 to 415 s each on 16 vCPUs (AMD EPYC)."]}